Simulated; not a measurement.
{"formula": "KBiCu2Cl6", "space_group": "R-3", "property": "spin–orbit splittings at the band edges", "method": {"name": "r²SCAN with spin–orbit coupling", "program": "dft", "known_error": "In our tests on 11 semiconductors with no atom heavier than tellurium, r²SCAN's split-off energies were typically 5% under the measured ones (in Carrier and Wei, arXiv:cond-mat/0403409), while its gaps are usually too narrow, and its spin splittings have had only one test against measurement (Sakano et al., arXiv:1205.3005)."}, "notes": ["The bands, and so the gap, were made self-consistent with spin–orbit coupling, with no atom moved.", "The crystal has an inversion, which with time reversal keeps every level twofold, so no band's spins are split.", "Coordinates of k are in the reciprocal axes of the conventional cell.", "The remaining notes are on the crystal's structure and ground state.", "r²SCAN binds monovalent Cu in halides too weakly against divalent Cu and the metal, by 0.3 to 0.5 eV for each Cu atom in our tests against measurement. So it makes the real CuCl, CuBr and CuI unstable, and halides with less Cu too stable.", "r²SCAN+rVV10 puts Cu's and Ag's filled d levels too high, so such a compound's gap is typically 1 to 2 eV too narrow, and can close.", "With spin–orbit coupling a gap in r²SCAN+rVV10 is usually too narrow, so it needn't be nearer the real one than the gap without."], "structure": {"cell": {"a": 6.959, "c": 19.63}, "sites": [["K", "3a", 0, 0, 0], ["Bi", "3b", 0, 0, 0.5], ["Cu", "6c", 0, 0, 0.24], ["Cl", "18f", 0.0038, 0.3621, 0.9118]], "relaxed_in": "r²SCAN+rVV10", "starting_structure": "a calculated one from the Alexandria database"}, "values": {"r²SCAN_gap_without_the_coupling_eV": 2.26, "r²SCAN_gap_with_the_coupling_eV": 1.48, "valence_top_at": "zone-boundary point k = (0, 0, 1.5)", "conduction_bottom_at": "zone-boundary point k = (0, 0, 1.5)", "valence_spin_splitting_meV": 0, "valence_spin_splitting_coefficient_α_eV_Å": 0, "conduction_spin_splitting_meV": 0, "conduction_spin_splitting_coefficient_α_eV_Å": 0}, "ground_state": {"method": "r²SCAN+rVV10", "program": "dft", "energy_above_hull_meV_per_atom": 62, "magnetic_order": "none"}, "notes_on_the_results": {"notes": ["Without the coupling, the conduction edge at the zone-boundary point k = (0, 0, 1.5) has three levels within 745 meV. With it, the second pair of levels there lies 1.60 eV higher than the first, and the third 2.18 eV higher. The closest fit to one threefold level has a split-off energy of 1.78 eV. That doesn't count as a value, since levels so far apart may be unrelated, and fit by chance.", "Without the coupling, the valence edge isn't a threefold level that lies clear of the other bands, so it gets no split-off energy."]}, "run_times": {"this_property": ["r²SCAN single point, 2 runs (10 atoms): 14 s (50 k-points) and 22 s (162 k-points) on 4 vCPUs (Intel Xeon).", "r²SCAN single point with band energies, 2 runs (10 atoms, 50 k-points): 16 s (bands at 18 k-points) and 2.2 min (bands at 41 k-points) on 4 vCPUs (Intel Xeon).", "r²SCAN+SOC single point with band energies (10 atoms, 50 k-points, with a search for the band edges over many further k-points): 16 s on 16 vCPUs (Intel Xeon).", "Together these used 17 vCPU-minutes."]}}